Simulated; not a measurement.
{"formula": "Ag2CdSnSeS3", "space_group": "Cm", "property": "point defect", "of": {"defect": "S on Se's site"}, "method": {"name": "HSE06 supercell at one k-point, with the atoms held where r²SCAN+rVV10 left them after a search in PBEsol, and corrected for its size", "program": "VASP 6.6.1, with our DFT code for the band gap and the permittivities, and pydefect 0.10.1 for the correction", "known_error": "This sort of defect wasn't checked systematically, but donors' levels deeper than 0.1 eV were 0.3 eV from measured ones on average, and anion vacancies' 0.5 eV."}, "notes": ["VASP then ran HSE06 on one of the defect's structures and on the perfect cell, with the atoms held. Those are the states that were stable in r²SCAN or might become so, and the hybrid hasn't tested any other charge. The valence-band top is the perfect cell's highest level, moved by r²SCAN's step from its k-point to the true top, and the gap of 1.1 eV is HSE06's by our DFT code. These values leave out spin–orbit coupling, which hardly changes the ground state's gap.", "An electron that might trap itself beside it wasn't sought. Only the nearest neighbours are listed, so longer bonds may be left out.", "The remaining notes are on the crystal's structure and ground state.", "r²SCAN+rVV10 puts Cu's and Ag's filled d levels too high, so such a compound's gap is typically 0.6 to 1.1 eV too narrow, and can close."], "caution": "Some of these results are doubtful; see the notes after them.", "structure": {"cell": {"a": 8.214, "b": 8.092, "c": 7.252, "beta": 124.16}, "sites": [["Ag", "4b", 0, 0.2295, 0], ["Cd", "2a", 0.4849, 0, 0.481], ["Sn", "2a", 0.9853, 0, 0.4856], ["Se", "2a", 0.3576, 0, 0.7452], ["S", "2a", 0.8603, 0, 0.7182], ["S", "4b", 0.3681, 0.261, 0.2417]], "relaxed_in": "r²SCAN+rVV10", "starting_structure": "a calculated one from the Open Quantum Materials Database"}, "values": {"host_band_gap_eV": 1.13, "stable_charges": [0], "transition_levels": []}, "ground_state": {"method": "r²SCAN+rVV10", "program": "our DFT code", "energy_above_hull_meV_per_atom": 23, "magnetic_order": "none"}, "notes_on_the_results": {"notes": ["Charges from +2 to −2 were calculated, in a supercell of 48 atoms whose images lie 10.9 Å apart. There, at one mean-value k-point, away from Γ, VASP relaxed 14 defect structures with PBEsol, and then, with r²SCAN+rVV10, the best at each charge that the defect held. A relaxation stops, often at its first step in the second functional, once it is predicted to gain under 4 meV more in the first or 8 meV in the second, and that gain is counted. One that runs out of steps may have up to 50 meV left. The size correction (after Kumagai and Oba) uses a static permittivity of 9.0 to 10.1 by axis, from our DFT code's perturbation theory with r²SCAN. That functional gives this crystal a direct gap of only 0.52 eV, so the permittivity is a rough one, from a coarse k-mesh that avoids the points of high symmetry.", "The defect is neutral at every Fermi level, with no level found in the gap. No positive state was found to be stable in the gap. No negative state was found to be stable in the gap.", "Counting from the valence-band top, the study from r²SCAN+rVV10's energies, in the same gap, has no level in the gap.", "At a charge of 0, it has 1 Sn at 2.42 Å, 2 Ag at 2.56 Å and 1 Cd at 2.56 Å, where Se had 1 Sn at 2.54 Å, 1 Cd at 2.65 Å and 2 Ag at 2.67 Å."]}, "run_times": {"this_property": ["Our DFT code, r²SCAN single point, 2 runs (8 atoms): 11 s (60 k-points) and 22 s (180 k-points) on 4 vCPUs (AMD EPYC).", "Our DFT code, r²SCAN single point with band energies (8 atoms, 128 k-points, bands at 172 k-points): 14 s on 16 vCPUs (AMD EPYC).", "Our DFT code, r²SCAN single point with band energies, 2 runs (8 atoms): 13 s (100 k-points, bands at 4 k-points) and 18 s (128 k-points, bands at 5 k-points) on 4 vCPUs (AMD EPYC).", "Our DFT code, HSE06 single point with band energies (8 atoms, 75 k-points, bands at 1 k-point): 82 s on 16 vCPUs (AMD EPYC).", "Our DFT code, r²SCAN DFPT permittivity and Born charges with their ground state (8 atoms, 45 k-points): 95 s on 16 vCPUs (AMD EPYC).", "Our DFT code, r²SCAN DFPT Γ-point phonons with their ground state (8 atoms, 45 k-points): 7.3 min on 16 vCPUs (AMD EPYC).", "pydefect, finite-size charge corrections, 14 runs: 2 s each on 4 vCPUs, summing to 28 s.", "Its runs, timed or not, include those on the perfect crystal, and the semilocal search for the defect's structures."]}}